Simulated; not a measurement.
{"formula": "Ag7Au5", "space_group": "Pmm2", "property": "Mössbauer parameters", "of": {"nucleus": "197Au"}, "method": {"name": "r²SCAN", "program": "dft", "known_error": "Those of linear gold(I) were 11 to 38% too small, and those of square-planar gold(III) up to 1.9 mm/s off, most of all where the measured one is near zero."}, "notes": ["Spin–orbit coupling is left out, which can move the gradients at and beside Au. In our tests it moved some heavy elements' by next to nothing, and Bi's in Bi₂Se₃ by over half.", "Where the asymmetry is near 1, the signs and Vzz's axis say little."], "caution": "Some of these results are doubtful; see the notes after them.", "values": {"sites": {"Au1": {"isomer_shift_mm_per_s": null, "quadrupole_splitting_mm_per_s": 0.58, "Vzz_1e21_V_per_m2": 4.95, "asymmetry": 0.83, "Vzz_axis": "along b (towards a neighbouring Ag)"}, "Au2": {"isomer_shift_mm_per_s": null, "quadrupole_splitting_mm_per_s": 0.7, "Vzz_1e21_V_per_m2": 6.56, "asymmetry": 0.06, "Vzz_axis": "at 42° to its shortest bond (to Ag)"}, "Au3": {"isomer_shift_mm_per_s": null, "quadrupole_splitting_mm_per_s": 0.52, "Vzz_1e21_V_per_m2": 4.6, "asymmetry": 0.69, "Vzz_axis": "at 43° to its shortest bond (to Ag)"}}}, "structure": {"cell": {"a": 2.9, "b": 8.716, "c": 8.24}, "sites": [["Ag", "1a", 0, 0, 0], ["Ag", "1a", 0, 0, 0.4961], ["Ag", "1d", 0.5, 0.5, 0.2456], ["Ag", "2g", 0, 0.3346, 0.4986], ["Ag", "2h", 0.5, 0.1634, 0.7467], ["Au", "1d", 0.5, 0.5, 0.7459], ["Au", "2g", 0, 0.3306, 0.9955], ["Au", "2h", 0.5, 0.1697, 0.25]], "relaxed_in": "r²SCAN", "starting_structure": "a calculated one from the Alexandria database"}, "ground_state": {"method": "r²SCAN", "program": "dft", "energy_above_hull_meV_per_atom": 23, "magnetic_order": "none"}, "notes_on_the_results": {"notes": ["The parameters are for atoms at rest. Velocities are for the γ ray of 77.3 keV. The splitting has the sign of eQVzz, for the ground level's tabulated quadrupole moment Q of +547 mb (Stone, IAEA, INDC(NDS)-0833, 2021). A site's number counts its element's sites in the structure's order.", "At Au1 the isomer shift comes out as +0.23 mm/s.", "At Au1, a coarser mesh of k-points changes the quadrupole splitting by 0.08 mm/s.", "At Au2 the isomer shift comes out as +0.17 mm/s.", "At Au2, a coarser mesh of k-points changes the quadrupole splitting by 0.08 mm/s.", "At Au3 the isomer shift comes out as +0.42 mm/s.", "At Au3, a coarser mesh of k-points changes the quadrupole splitting by 0.08 mm/s.", "By Löwdin's projections in the DFT code, Au1's d orbitals hold 9.79 electrons, and dxy + dx²−y² − (dxz + dyz)/2 − dz² is −0.01, with z along the axis of Vzz; Au2's d orbitals hold 9.79 electrons, and dxy + dx²−y² − (dxz + dyz)/2 − dz² is −0.01, with z along the axis of Vzz; Au3's d orbitals hold 9.79 electrons, and dxy + dx²−y² − (dxz + dyz)/2 − dz² is −0.01, with z along the axis of Vzz. These counts move charge from anions to cations, so they compare only between sites with like neighbours, and to about 0.03 electron. A positive imbalance makes Vzz more positive, but uneven p orbitals, which aren't counted, often outweigh it.", "The isomer shift is against a source in Pt, from the density at the nucleus by a straight line that is fitted to the measured shifts of 12 sites. It misses those by nearly a fifth of their range, so the shift isn't given as a value."]}, "run_times": {"this_property": ["r²SCAN single point with electric field gradients (12 atoms, 936 k-points): 4.7 min on 4 vCPUs (Intel Xeon).", "r²SCAN single point with electric field gradients on a coarser k-mesh as a check (12 atoms, 420 k-points): 2.2 min on 4 vCPUs (Intel Xeon).", "r²SCAN single point (12 atoms, 384 k-points): 2.3 min on 4 vCPUs (Intel Xeon).", "Together these used 37 vCPU-minutes."]}}